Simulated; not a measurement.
{"formula": "LiAlGe", "space_group": "F-43m", "property": "point defect", "of": {"defect": "Li on Al's site"}, "method": {"name": "DD-RSH-CAM supercell at one k-point, with the atoms held where r²SCAN left them after a search in PBEsol, and corrected for its size", "program": "VASP 6.6.1, with our DFT code for the band gap and the permittivities, and pydefect 0.10.1 for the correction"}, "notes": ["Only the nearest neighbours are listed, so longer bonds may be left out.", "A shallow level's depth isn't the hybrid's own, since the model takes its mass and permittivity from the study in r²SCAN."], "caution": "The crystal's structure or ground state is in some doubt; see the notes after the results.", "structure": {"cell": {"a": 5.968}, "sites": [["Li", "4a", 0, 0, 0], ["Al", "4b", 0.5, 0.5, 0.5], ["Ge", "4c", 0.25, 0.25, 0.25]], "relaxed_in": "r²SCAN", "starting_structure": "a measured one from the Crystallography Open Database"}, "values": {"host_band_gap_eV": 0.36, "stable_charges": [0, -1, -2], "transition_levels": [{"charges": "0/-1", "above_valence_band_eV": 0.02, "below_conduction_band_eV": 0.34, "kind": "shallow acceptor"}, {"charges": "-1/-2", "above_valence_band_eV": 0.08, "below_conduction_band_eV": 0.28, "kind": "shallow acceptor"}]}, "ground_state": {"method": "r²SCAN", "program": "our DFT code", "energy_above_hull_meV_per_atom": 0, "magnetic_order": "none"}, "notes_on_the_results": {"notes": ["Charges from +2 to −2 were calculated, in a supercell of 48 atoms whose images lie 10.3 Å apart. There, at one mean-value k-point, away from Γ, VASP relaxed 14 defect structures with PBEsol, and then, with r²SCAN, the best at each charge that the defect held. A relaxation stops, often at its first step in the second functional, once it is predicted to gain under 4 meV more in the first or 8 meV in the second, and that gain is counted. One that runs out of steps may have up to 50 meV left. The size correction (after Kumagai and Oba) uses a static permittivity of 16.9.", "VASP then ran DD-RSH-CAM on two of the defect's structures and on the perfect cell, with the atoms held. Those are the states that were stable in r²SCAN or might become so, and the hybrid hasn't tested any other charge. The valence-band top is the perfect cell's highest level, moved by r²SCAN's step from its k-point to the true top, and the gap of 0.4 eV is DD-RSH-CAM's by our DFT code. DD-RSH-CAM's share of exact exchange falls from 100% at short range to 7% at long range, which is the inverse of the crystal's electronic permittivity, and is half way between at 0.4 Å.", "As the Fermi level rises through the gap, the defect's charge goes from 0 to −1, then −2. (0/−1) is shallow: no deeper state of its hole was found, and a hydrogen-like model with a calculated band mass of 0.41 free-electron masses binds it by roughly 0.02 eV. (−1/−2) is shallow: no deeper state of its hole was found, and a hydrogen-like model with a calculated band mass of 0.41 free-electron masses binds it by roughly 0.079 eV. No positive state was found to be stable in the gap.", "Counting from the valence-band top, the study from r²SCAN's energies, in HSE06's gap of 0.4 eV, has (0/−1) shallow, about 0.02 eV from the valence-band top by a hydrogen-like model; (−1/−2) shallow, about 0.079 eV from the valence-band top by a hydrogen-like model.", "At a charge of −2, it has 4 Ge at 2.63 Å and 6 Li at 2.86 to 2.90 Å, where Al had 4 Ge at 2.58 Å and 6 Li at 2.98 Å.", "The remaining notes are on the crystal's structure and ground state.", "Learned potentials relaxed some other structures of this formula and put them higher, and DFT didn't calculate them, so one may still be lower.", "In r²SCAN, a gap as narrow as this crystal's is often half the real one, or less."], "on_the_method": {"known_error": "This sort of defect wasn't checked systematically, but donors' levels deeper than 0.1 eV were 0.4 eV from measured ones on average, and anion vacancies' 0.2 eV."}}, "run_times": {"this_property": ["Our DFT code, r²SCAN DFPT permittivity and Born charges with their ground state (3 atoms, 7×7×7 k-mesh, 10×10×10 k-mesh for the density and further k-points of its own for the field's response): 22 s on 4 vCPUs (AMD EPYC).", "Our DFT code, RPA@r²SCAN dielectric matrix at one q-point with its ground state (3 atoms, 2×2×2 k-mesh, 477 empty bands, 150 eV screening cutoff): 3 s on 4 vCPUs (Intel Xeon).", "Our DFT code, DD-RSH-CAM single point (3 atoms, 7×7×7 k-mesh): 10 s on 16 vCPUs (AMD EPYC).", "Our DFT code, DD-RSH-CAM's screened stand-in single point with band energies (3 atoms, 7×7×7 k-mesh, bands at 2 k-points): 17 s on 16 vCPUs (AMD EPYC).", "Our DFT code, r²SCAN single point (3 atoms, 6×6×6 k-mesh): 4 s on 4 vCPUs (AMD EPYC).", "Our DFT code, HSE06 single point with band energies (3 atoms, 7×7×7 k-mesh, bands at 2 k-points): 19 s on 16 vCPUs (AMD EPYC).", "Our DFT code, r²SCAN single point with band energies (3 atoms, 7×7×7 k-mesh, bands at 4 k-points): 5 s on 4 vCPUs (AMD EPYC).", "Our DFT code, r²SCAN DFPT Γ-point phonons, permittivity and Born charges with their ground state (3 atoms, 7×7×7 k-mesh, 10×10×10 k-mesh for the density and further k-points of its own for the field's response): 20 s on 4 vCPUs (AMD EPYC).", "pydefect, finite-size charge corrections, 15 runs: 2 to 3 s each on 4 vCPUs, summing to 34 s.", "Its runs, timed or not, include those on the perfect crystal, and the semilocal search for the defect's structures."]}}